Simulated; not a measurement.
{"formula": "YMg2Au4Sn", "space_group": "R-3m", "property": "optical response and colour of a metal", "method": {"name": "r²SCAN", "program": "dft", "known_error": "In our tests on 21 metals, its reflectance near 633 nm missed the measured one by 4 percentage points in the median, but by 19 to 28 in copper, TiN and AuAl₂, and in an earlier test by 38 in VN."}, "notes": ["The spectrum is that of independent particles, without local fields or spin–orbit coupling. The free electrons' damping isn't calculated, but taken as 0.1 eV. The transitions between bands are smeared by 0.1 eV, and their lifetimes, which would smooth peaks and dips, are left out.", "A reflectance is a flat surface's at normal incidence, and the colour is that of its mirror reflection in daylight. They and ε are means over polarisations. The film is free-standing and has that mean ε, and the sunlight is AM1.5G. The sphere is far smaller than the wavelength, and a value for a range is a mean over photon energy. The dip is the lowest clear local minimum from 390 to 750 nm, and its place is only rough.", "r²SCAN puts the filled d bands of Au too high, so any transitions from them begin too low, in a true metal by some tenths of an eV.", "The lowest plasmon is taken as the first energy at which ε₁ rises through zero with an ε₂ under 2, or under 5 if that zero is sharp. The strongest peak of energy loss can lie far higher. Over 8 eV ε₁ often grazes zero, so the plasmon can be many eV wide, and another zero could have counted. Its energy hasn't been tested against measurement."], "structure": {"cell": {"a": 4.597, "c": 26.674}, "sites": [["Y", "3a", 0, 0, 0], ["Mg", "6c", 0, 0, 0.2464], ["Au", "6c", 0, 0, 0.1165], ["Au", "6c", 0, 0, 0.3877], ["Sn", "3b", 0, 0, 0.5]], "relaxed_in": "r²SCAN", "starting_structure": "a calculated one from the Alexandria database"}, "values": {"unscreened_plasma_energy_of_free_electrons_eV": 5.57, "polarisation_of_plasmon_and_onset": "none, as they are those of the mean ε", "lowest_plasmon_eV": 11.73, "interband_onset_eV": null, "reflectance_percent": {"450 nm": 66, "550 nm": 63, "633 nm": 63, "650 nm": 62}, "permittivity_at_633_nm": {"ε1": -8.5, "ε2": 22}, "dip_in_reflectance": {"wavelength_nm": 670, "reflectance_percent": 62}, "interband_ε2": {"0.5 eV": 52, "0.75 eV": 45, "1 eV": 46, "1.25 eV": 39, "1.5 eV": 23, "2 eV": 21, "3 eV": 11, "5 eV": 4.4}, "plasmonic_quality_−ε1/ε2_at_633_nm": 0.39, "colour_CIELAB": {"L*": 84, "a*": 0, "b*": -2, "C*": 2}, "sunlight_absorbed_by_an_opaque_piece_percent": 31, "daylight_through_a_10_nm_film_percent": 20, "width_of_hyperbolic_range_eV": 0.0, "absorption_of_a_small_sphere_in_water_um2_per_um3": {"400 to 700 nm": 14, "700 to 1350 nm": 4.2}, "mean_interband_ε2_from_800_to_2500_nm": 41}, "ground_state": {"method": "r²SCAN", "program": "dft", "energy_above_hull_meV_per_atom": 128, "magnetic_order": "none"}, "notes_on_the_results": {"notes": ["The free electrons' plasma energy is 5.57 eV (5.5 across c and 5.6 along c). With the transitions between bands, the lowest plasmon lies at 11.73 eV, where the mean ε₁ rises through zero and ε₂, with the free electrons' part, is 1.3.", "The mean ε₂ of the transitions between bands is already over 1 at 0.3 eV, the lowest energy that is looked at, so no onset is given. A clear window, in which it stays under 1 just above the plasmon, is looked for only where the plasmon lies under 5 eV.", "At 633 nm, by axis, ε is −4.1 + 21i across c and −17 + 24i along c. Depending on the polarisation, it reflects 58% across c and 72% along c, a contrast of 14 points.", "The absorption of a small sphere of it in water has no strong, clear peak between 0.5 and 5 eV, but rises to 117 μm² per μm³ by 5 eV. The sphere's plasmon needs ε₁ near −3.5 and a small ε₂."]}, "run_times": {"this_property": ["r²SCAN single point with independent-particle optics (8 atoms, 400 k-points, 114 bands, k·p interpolation between the k-points): 90 s on 4 vCPUs (Intel Xeon)."]}}